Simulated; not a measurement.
{"formula": "Sr(SCN)2", "space_group": "C2/c", "property": "point defect", "of": {"defect": "F on S's site"}, "method": {"name": "r²SCAN supercell at one k-point, searched from several starting structures in PBEsol, corrected for its size, and set against HSE06's band edges", "program": "VASP 6.6.1, with our DFT code for the band edges and the permittivity, and pydefect 0.10.1 for the correction", "known_error": "Twenty donors' levels were 0.15 eV from measured ones on average, but the seven deeper than 0.1 eV were 0.4 off and the worst 1.4, and localised holes were up to 0.8 eV too deep; formation energies were 0.5 eV off for Schottky and Frenkel pairs, nearly all in halides, and a like calculation of neutral oxygen vacancies was 0.8 eV off."}, "notes": ["Charges from +1 to −1 were calculated, in a supercell of 56 atoms whose images lie 10.5 Å apart. There, at one mean-value k-point, away from Γ, VASP relaxed ten defect structures with PBEsol, and then, with r²SCAN, the best at each charge that the defect held. A relaxation stops, often at its first step in the second functional, once it is predicted to gain under 4 meV more in the first or 8 meV in the second, and that gain is counted. One that runs out of steps may have up to 50 meV left. The size correction (after Kumagai and Oba) uses a static permittivity of 5.4 to 6.9 by axis.", "The remaining notes are on the crystal's structure and ground state.", "The gap in r²SCAN is typically 20 to 30% too narrow, by our tests."], "caution": "Some of these results are doubtful; see the notes after them.", "values": {"host_band_gap_eV": 5.01, "stable_charges": [1, 0, -1], "transition_levels": [{"charges": "+1/0", "above_valence_band_eV": 1.02, "below_conduction_band_eV": 3.99}, {"charges": "0/-1", "above_valence_band_eV": 1.03, "below_conduction_band_eV": 3.98, "kind": "hole localised at the defect"}], "formation_energy_with_fermi_level_at_valence_band_top_eV": {"+1": 2.15, "0": 3.17, "-1": 4.2}, "formation_energy_with_fermi_level_in_mid_gap_eV": 1.69, "growth_for_these_energies": {"chemical_potentials_from_elements_at_0_K_eV": {"F": -3.9, "S": 0.0}, "in_equilibrium_with": ["the phases into which the crystal would decompose, in its place", "elemental S", "solid SrS from the Materials Project", "solid SrF₂ from the Materials Project"]}, "unpaired_electrons": {"+1": 0, "0": 1, "-1": 0}}, "structure": {"cell": {"a": 10.012, "b": 6.613, "c": 8.127, "beta": 90.42}, "sites": [["Sr", "4e", 0, 0.095, 0.25], ["C", "8f", 0.1182, 0.3594, 0.8957], ["N", "8f", 0.0592, 0.2187, 0.9467], ["S", "8f", 0.2012, 0.4502, 0.3228]], "relaxed_in": "r²SCAN", "starting_structure": "a measured one from the Crystallography Open Database"}, "ground_state": {"method": "r²SCAN", "program": "our DFT code", "energy_above_hull_meV_per_atom": 144, "magnetic_order": "none"}, "notes_on_the_results": {"notes": ["Aligned by the mean electrostatic potential, HSE06's valence-band top lies 0.41 eV below r²SCAN's, and its conduction-band bottom 0.35 eV above r²SCAN's, whose gap is 4.25 eV with the supercell's settings. Unless it is said below, a deep level stays put while those edges move, so its depth changes by that edge's shift.", "At the level (0/−1) the hole is localised on a pair of S that were 3.62 Å apart. Its energy is taken from the orbital that it empties, in the distorted cell with that orbital filled, since r²SCAN would spread it out, and moves with the valence-band top from r²SCAN to HSE06. In our tests holes that spread this far over their neighbours came out 0.2 to 0.3 eV too deep in a cell of the usual size.", "At a charge of +1, it has 1 C at 1.26 Å, where S had 1 C at 1.62 Å, and lies 0.4 Å off the site. At a charge of −1, it has 2 Sr at 2.29 to 2.32 Å and 1 C at 2.78 Å, where S had 1 C at 1.62 Å (of which 1 C is now 2.85 Å away), and lies 0.9 Å off the site, and one Sr atom has moved 1.3 Å towards the defect's site. At a charge of 0 the defect has the localised hole. It is shared by two S, which close from 3.62 to 3.26 Å and hold 37% and 22% of its orbital.", "By these energies the crystal can't form from N₂ at 1000 K and 1 bar (−1.03 eV for N), so, of the growths that its competing phases allow, the one that needs the least of that gas is taken, whether or not it is the best. These energies put the crystal 140 meV per atom above its competing phases of other formulas, so it is taken as level with them, which narrows the chemical potentials' range or fixes them.", "The following capture's numbers are only for information, and aren't settled, since the carrier is loosely trapped, and in GaN such a one's emission came out 0.8 eV too low. At a charge of 0 the defect can capture an electron from the conduction-band bottom, which frees 3.98 eV. The atoms then move, by 3.9 amu^½ Å in mass-weighted distance, and give 0.64 eV to phonons, so the emission peaks at 3.34 eV. Of that relaxation, 0.35 eV is the correction for the cell's size, mostly for the ions' polarisation beyond it. The motion and its forces are only those within the cell. By the forces that set off that motion, the phonons' mean energy is 42 meV, and so the Huang–Rhys factor is 15. That makes the band 0.38 eV wide at half its height in the cold, and 0.47 eV at 300 K. The two states' parabolas cross 4.4 eV up, which is the classical barrier to capture without light. Any error in HSE06's gap passes into these energies.", "By this method a hole also traps itself in the perfect crystal, by 0.36 eV, so no more than the rest of its depth binds it to the defect.", "With the Fermi level less than 0.81 eV below the conduction-band bottom its energy is below zero, so it would form until it had pushed the Fermi level back. No growth is in equilibrium with so unstable a crystal. Its own atoms' chemical potentials are on average 0.14 eV higher than those that are used, and one element's may be many times that, which would shift the formation energies, but not the levels.", "The charge 0 is stable by only 0.01 eV, which is within this method's error, so it may not be stable at all. Only the nearest neighbours are listed, so longer bonds may be left out. HSE06 often makes so wide a gap too narrow, by a few tenths of an eV or, in the widest, by over 2 eV, so levels may lie further from one edge or both than is given, and one just inside the true gap may be missed. The edges' error also passes into the formation energies of charged states, and of those with a shallow or localised carrier."]}, "run_times": {"this_property": ["Our DFT code, r²SCAN single point (14 atoms, 45 k-points): 9 s on 4 vCPUs (AMD EPYC).", "Our DFT code, HSE06 single point with band energies (14 atoms, 24 k-points, bands at 8 k-points): 95 s on 16 vCPUs (AMD EPYC).", "Our DFT code, r²SCAN single point with band energies (14 atoms, 75 k-points, bands at 4 k-points): 10 s on 4 vCPUs (AMD EPYC).", "Our DFT code, r²SCAN DFPT Γ-point phonons, permittivity and Born charges with their ground state (14 atoms, 45 k-points, further k-points of its own for the field's response): 19 s on 16 vCPUs (AMD EPYC).", "pydefect, finite-size charge corrections, 12 runs: 2 to 4 s each on 4 vCPUs, summing to 29 s.", "Its runs, timed or not, include those on the perfect crystal, and any on an element, but not those behind its hull of competing phases."]}}